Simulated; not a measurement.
{"formula": "LaRhSe", "space_group": "P3m1", "property": "plasma frequency and Fermi velocity", "method": {"name": "r²SCAN", "program": "The DFT code and BoltzTraP2 26.3.1", "known_error": "In our tests on 28 metals, its plasma frequencies missed the measured ones by 13% in the median and were mostly too high, most of all in the magnets Fe and FeSn, at 1.7 and 2.6 times the measured."}, "notes": ["BoltzTraP2 interpolated the bands from 395 irreducible k-points. The sums over the Fermi surface are at 300 K, without spin–orbit coupling. The plasma frequency is Drude's, unscreened. All electrons are taken to have one mean free path λ, which isn't calculated. Correlations that make electrons heavier are left out."], "structure": {"cell": {"a": 4.361, "c": 3.925}, "sites": [["La", "1a", 0, 0, 0], ["Rh", "1b", "1/3", "2/3", 0.4748], ["Se", "1c", "2/3", "1/3", 0.5085]], "relaxed_in": "r²SCAN", "starting_structure": "a calculated one from the Alexandria database"}, "values": {"plasma_frequency_eV": 1.58, "rms_fermi_velocity_1e5_m_per_s": 4.73, "resistivity_times_mean_free_path_1e-16_ohm_m2": 97.9, "lowest_plasma_frequency_eV": 1.11, "highest_plasma_frequency_eV": 1.76, "resistivity_times_mean_free_path_along_best_axis_1e-16_ohm_m2": 79.7, "resistivity_times_mean_free_path_along_worst_axis_1e-16_ohm_m2": 180}, "ground_state": {"method": "r²SCAN", "program": "dft", "energy_above_hull_meV_per_atom": 110, "magnetic_order": "none"}, "notes_on_the_results": {"notes": ["The plasma frequency is 1.76 eV in the ab plane and 1.11 along c, with a root mean square of 1.58. On their own k-mesh, these sums have 0.092 states per eV and atom at the Fermi level.", "The resistivity times λ is 79.7 × 10⁻¹⁶ Ω m² in the ab plane and 180 along c, with a harmonic mean of 97.9."]}, "run_times": {"this_property": ["r²SCAN single point with band energies, 3 runs (3 atoms, 810 k-points): from 9 s (bands at 142 k-points) to 14 s (bands at 320 k-points) on 4 vCPUs (AMD EPYC), summing to 34 s.", "BoltzTraP2, band interpolation and Boltzmann transport, 2 runs (3 atoms, 3 bands): 4 s (142 irreducible k-points) and 5 s (395 irreducible k-points) on 4 vCPUs (AMD EPYC).", "Together these used 2.9 vCPU-minutes."]}}